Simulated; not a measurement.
{"formula": "CaLa3S4", "space_group": "Cmmm", "property": "orbital make-up of the electronic states", "method": {"name": "r²SCAN, with Löwdin's projections of the states", "program": "our DFT code", "known_error": "In our tests on 61 crystals, our DFT code and VASP agreed within 0.05 eV on a centre and 1 point on a share nine times in ten, but another choice of orbitals often changes a share by 10 to 60% of itself, and typically moves a centre by 0.1 eV, or by 0.3 for an early metal's d and 0.7 for a metal's p."}, "notes": ["Our DFT code projects the states on free atoms' orbitals, made orthogonal by Löwdin's method, and our own script averages over energy, so counts and shares are approximate.", "A shell's centre is the mean energy of the middle 80% of its filled states, over all its element's atoms, and its marks are the means around their 10% and 90% points. Its count includes its share of the bonds, so a formally empty shell has one too.", "Energies are from the Fermi level, and states are counted down to −12 eV, or −17 for La 5d and S 3p. A shell may have gaps between its marks, so its centre is a mean and needn't be a level. Weight in a distant band can pull a mark far out, and the centre too.", "Densities of states are of both spins, and are converged to about 5%, except beside narrow peaks and in dips. Those at the Fermi level are averaged over about 0.1 eV, so beside a steep edge they take in its tail.", "The rest of the states lies in shells that aren't named, such as most elements' outer s, or in no orbital, as between the atoms. Most metals' empty p shells aren't projected on, so their neighbours' counts and shares take in part of that weight.", "The empty d shell of Ca is projected on for the shares, and not for the counts.", "The d shells of Ca and La are wide enough to take in part of the neighbours' states, so their weight in the filled states and at the Fermi level can be too high.", "The f shell of La is empty in the free atom, so its count is mixed in from other states, and its weight in the filled states and at the Fermi level depends much on the projection."], "values": {"filled_shells": {"La 5d": {"electrons_per_atom": 2.1, "centre_eV": null, "lower_mark_eV": null, "upper_mark_eV": -0.3}, "La 4f": {"electrons_per_atom": 0.2, "centre_eV": -2.73, "lower_mark_eV": -4.9, "upper_mark_eV": -0.1}, "S 3p": {"electrons_per_atom": 4.7, "centre_eV": -4.6, "lower_mark_eV": -5.5, "upper_mark_eV": -3.9}}, "states_at_the_fermi_level_per_eV_per_atom": 0.44, "mean_states_per_eV_per_atom_in_ranges_from_the_fermi_level": {"−1.5 to 0 eV": 0.25, "−0.3 to 0 eV": 0.37, "0 to 0.3 eV": 0.52, "0 to 1.5 eV": 0.98}, "shares_at_the_fermi_level_percent": {"La 5d": 68, "La 4f": 15, "S 3p": 7, "Ca 3d": 6, "the rest": 5}, "states_at_the_fermi_level_per_eV_per_atom_of_its_element": {"Ca 3d": 0.2, "La 5d": 0.8, "La 4f": 0.17, "S 3p": 0.058}}, "structure": {"cell": {"a": 8.298, "b": 11.697, "c": 4.114}, "sites": [["Ca", "2a", 0, 0, 0], ["La", "2b", 0.5, 0, 0], ["La", "4f", 0.25, 0.25, 0.5], ["S", "4h", 0.2408, 0, 0.5], ["S", "4i", 0, 0.2446, 0]], "relaxed_in": "r²SCAN", "starting_structure": "a calculated one from the Alexandria database"}, "ground_state": {"method": "r²SCAN", "program": "our DFT code", "energy_above_hull_meV_per_atom": 35, "magnetic_order": "none"}, "notes_on_the_results": {"notes": ["Part of La 5d lies far down, among the s bands, which pull its lower mark down to −10.2 eV, and can pull its centre too, which comes out at −3.55 eV, so neither is given as a value.", "Within 1.5 eV of the Fermi level the density of states, per eV and atom and averaged over about 0.1 eV, is highest (3.81) at the upper end of that range. Within 1.5 eV of the Fermi level it is lowest (0.052) at the lower end of that range."]}, "run_times": {"this_property": ["Our DFT code, r²SCAN single point with density of states, 2 runs (8 atoms, 324 k-points, 1,600-point k-mesh for the density of states): 17 to 24 s each on 16 vCPUs (AMD EPYC).", "Of these, the runs added for the analysis of the shells (methods run: r²SCAN) used 6.4 vCPU-minutes.", "Of these, the runs added for the analysis of the Fermi level (methods run: r²SCAN) used 4.5 vCPU-minutes.", "A calculation may also rest on runs that weren't added for it."]}}